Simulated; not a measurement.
{"formula": "KLiInBr3", "space_group": "P2_1/m", "property": "spin–orbit splittings at the band edges", "method": {"name": "r²SCAN with spin–orbit coupling", "program": "dft", "known_error": "In our tests on 11 semiconductors with no atom heavier than tellurium, r²SCAN's split-off energies were typically 5% under the measured ones (in Carrier and Wei, arXiv:cond-mat/0403409), while its gaps are usually too narrow, and its spin splittings have had only one test against measurement (Sakano et al., arXiv:1205.3005)."}, "notes": ["The bands, and so the gap, were made self-consistent with spin–orbit coupling, with no atom moved.", "The crystal has an inversion, which with time reversal keeps every level twofold, so no band's spins are split.", "Coordinates of k are in the reciprocal axes of the conventional cell.", "The remaining notes are on the crystal's structure and ground state.", "The gap of a halide in r²SCAN+rVV10 is typically 25 to 35% too narrow, by our tests."], "values": {"r²SCAN_gap_without_the_coupling_eV": 3.36, "r²SCAN_gap_with_the_coupling_eV": 3.33, "valence_top_at": "near k = (0, 0.13, 0)", "conduction_bottom_at": "near k = (0.5, 0.48, 0)", "valence_spin_splitting_meV": 0, "valence_spin_splitting_coefficient_α_eV_Å": 0, "conduction_spin_splitting_meV": 0, "conduction_spin_splitting_coefficient_α_eV_Å": 0}, "structure": {"cell": {"a": 9.685, "b": 4.259, "c": 9.66, "beta": 91.42}, "sites": [["K", "2e", 0.1804, 0.25, 0.1349], ["Li", "2e", 0.5856, 0.25, 0.1004], ["In", "2e", 0.1964, 0.25, 0.6075], ["Br", "2e", 0.5403, 0.25, 0.8369], ["Br", "2e", 0.84, 0.25, 0.1273], ["Br", "2e", 0.8948, 0.25, 0.627]], "relaxed_in": "r²SCAN+rVV10", "starting_structure": "a calculated one from the Alexandria database"}, "ground_state": {"method": "r²SCAN+rVV10", "program": "dft", "energy_above_hull_meV_per_atom": 47, "magnetic_order": "none"}, "notes_on_the_results": {"notes": ["Without the coupling, neither edge is a threefold level that lies clear of the other bands, so no split-off energy is given."]}, "run_times": {"this_property": ["r²SCAN single point, 2 runs (12 atoms): 12 s (24 k-points) and 26 s (108 k-points) on 4 vCPUs (Intel Xeon).", "r²SCAN single point with band energies, 2 runs (12 atoms, 24 k-points): 8 s (bands at 48 k-points) and 13 s (bands at 78 k-points) on 16 vCPUs (Intel Xeon).", "r²SCAN+SOC single point with band energies (12 atoms, 24 k-points, with a search for the band edges over many further k-points): 18 s on 16 vCPUs (Intel Xeon).", "Together these used 13 vCPU-minutes."]}}